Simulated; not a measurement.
{"formula": "BaTaF7", "space_group": "Pa-3", "property": "effective masses", "method": {"name": "r²SCAN without spin–orbit coupling or phonons, as the bare bands' conductivity masses, averaged over each edge's carriers at 300 K", "program": "The DFT code and BoltzTraP2 26.3.1"}, "notes": ["The distance to the next band is the least at one k-point, among the states within 0.1 eV of the edge.", "A density-of-states mass gives the effective density of states at 300 K, and can lie under the conductivity mass where a band isn't parabolic.", "Spin–orbit coupling on its heavy atoms can change the masses markedly.", "Values are capped at 50 mₑ. A heavier mass is only rough, and the interpolation's noise can make it far too light.", "Coordinates of k are in the reciprocal axes of the conventional cell.", "The remaining notes are on the crystal's structure and ground state.", "The gap of a halide in r²SCAN is typically 25 to 35% too narrow, by our tests."], "caution": "Some of these results are doubtful; see the notes after them.", "values": {"electron_mass_mₑ": 34, "electron_density_of_states_mass_mₑ": 26, "effective_density_of_conduction_states_at_300_K_per_cm3": 3.4e+21, "conduction_bottom_at": "near k = (0.33, 0, 0)", "distance_to_the_next_conduction_band_eV": 0.0, "hole_mass_mₑ": "over 50", "hole_density_of_states_mass_mₑ": 49, "effective_density_of_valence_states_at_300_K_per_cm3": 8.5e+21, "valence_top_at": "near k = (0.23, 0, 0.22)", "distance_to_the_next_valence_band_eV": 0.0}, "structure": {"cell": {"a": 9.908}, "sites": [["Ba", "4a", 0, 0, 0], ["Ba", "4b", 0.5, 0.5, 0.5], ["Ta", "8c", 0.2234, 0.2234, 0.2234], ["F", "8c", 0.3358, 0.3358, 0.3358], ["F", "24d", 0.0529, 0.1178, 0.2561], ["F", "24d", 0.1008, 0.1348, 0.7747]], "relaxed_in": "r²SCAN", "starting_structure": "a calculated one from the Materials Project"}, "ground_state": {"method": "r²SCAN", "program": "dft", "energy_above_hull_meV_per_atom": 0, "magnetic_order": "none"}, "notes_on_the_results": {"notes": ["The valence band comes within 0.02 eV of its top at a point near k = (0.33, 0, 0) too.", "Holes, whose edge lies at a point near k = (0.23, 0, 0.22): 110 mₑ in all directions. Their band comes within 0.02 eV of that edge at a point near k = (0.33, 0, 0), where the gap counts as direct. Their density-of-states mass, with all bands and valleys, is 48.8 mₑ. Two bands meet at the edge.", "With spin–orbit coupling the conduction bottom is at Γ, so the electrons' masses may differ from these.", "A check of the slopes at some points suggests that the interpolation makes the holes about 11% too heavy.", "The remaining notes are on the crystal's structure and ground state.", "Learned potentials relaxed some other structures of this formula and put them higher, and DFT didn't calculate them, so one may still be lower."], "on_the_method": {"known_error": "We have no test on bands as narrow as its electrons' and holes', whose masses depend strongly on the functional, and whose real carriers often hop as small polarons."}}, "run_times": {"this_property": ["r²SCAN single point with band energies, 7 runs (72 atoms, 3×3×3 k-mesh): from 17 s (bands at 2 k-points) to 3.4 min (bands at 160 k-points) on 16 vCPUs (AMD EPYC), summing to 13 min.", "BoltzTraP2, band interpolation and Boltzmann transport (72 atoms, 54 bands, 32 irreducible k-points): 7 s on 4 vCPUs (AMD EPYC).", "Together these used 3.5 vCPU-hours."]}}